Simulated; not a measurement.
{"formula": "Mo", "space_group": "Im-3m", "property": "the elastic constants, and the bulk, shear and Young's moduli, in HSE06", "method": {"name": "small strains in HSE06, starting from the crystal as relaxed in HSE06", "program": "dft", "run_in": "HSE06", "as_run": ["The DFT code strained the relaxed crystal in HSE06. Its stresses are corrected for a coarse k-mesh by runs of r²SCAN. r²SCAN has next to no gap there, so that correction is rough."], "in_general": "The crystal is relaxed in HSE06, with D3 dispersion if its ground state is in HSE06+D3 or has layers, chains or molecules, and strained slightly along each independent direction, in its magnetic order. Each cell's atoms are relaxed on a coarse k-mesh, and r²SCAN's change of stress on a fine one corrects for that, except in magnetic, correlated or nearly gapless insulators. The moduli are Hill's means at 0 K. The DFT code relaxes the crystal and each strained cell's atoms, and gives the stresses. Our own scripts combine them and fit the constants."}, "caution": "Some of these results are doubtful; see the notes after them.", "structure": {"cell": {"a": 3.136}, "sites": [["Mo", "2a", 0, 0, 0]], "relaxed_in": "HSE06", "starting_structure": "a measured one from the Crystallography Open Database"}, "values": {"bulk_modulus_in_HSE06_in_GPa": 291, "shear_modulus_in_HSE06_in_GPa": 146, "Young's_modulus_in_HSE06_in_GPa": 374}, "notes_on_the_results": {"notes": ["The DFT code strained the relaxed crystal in HSE06. Its stresses are corrected for a coarse k-mesh by runs of r²SCAN. r²SCAN has next to no gap there, so that correction is rough.", "Elastic constants in GPa (atoms relaxed under strains of about 2%): C₁₁ = 541, C₁₂ = 166, C₄₄ = 123.", "A polycrystal, by Hill's mean: bulk modulus 291 GPa, shear modulus 146 GPa, Young's modulus 374 GPa, Poisson's ratio 0.29.", "With 4,096 k-points on the coarse mesh in place of 2,744, the bulk and shear moduli are 289 and 141 GPa, and single strains' stiffnesses move by up to 6%.", "Held at the hybrid's lattice and not its own, and with its atoms relaxed, r²SCAN gives a bulk modulus of 290 GPa and a shear modulus of 132 GPa."], "on_the_method": {"caveats": ["With 4,096 k-points on the coarse mesh in place of 2,744, the bulk and shear moduli are 289 and 141 GPa, and single strains' stiffnesses move by up to 6%."]}}, "run_times": {"this_calculation": ["r²SCAN relaxation in a fixed cell for the elastic constants (1 atom, 30×30×30 k-mesh, 1 step): 10 s on 4 vCPUs (Intel Xeon).", "r²SCAN relaxation in a fixed cell for the elastic constants, 2 runs (1 atom, 30×30×30 k-mesh, 1 step): 6 to 12 s each on 16 vCPUs (AMD EPYC).", "HSE06 relaxation in a fixed cell for the elastic constants, 2 runs (1 atom, 14×14×14 k-mesh, 1 step): 43 to 50 s each on 16 vCPUs.", "r²SCAN single point for the elastic constants, 6 runs (1 atom): from 1 s (14×14×14 k-mesh) to 9 s (30×30×30 k-mesh) on 4 vCPUs, summing to 29 s.", "HSE06 single point for the elastic constants, 2 runs (1 atom, 16×16×16 k-mesh): 60 to 61 s each on 16 vCPUs (AMD EPYC).", "Together these used 64 vCPU-minutes."]}}